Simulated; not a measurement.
{"formula": "SrLaAgSe2S", "space_group": "Cmcm", "property": "large polarons", "method": {"name": "r²SCAN+rVV10, by Fröhlich's model and Feynman's solution of it, from the band masses, the Born charges and the vibrations at Γ, with the response to a field in r²SCAN", "program": "dft", "known_error": "In our tests on six simple semiconductors and halides, the electrons' coupling lay within 20% of the value that follows from measurements in five (listed by Devreese, arXiv:cond-mat/0004497) and was half of it in CuCl (whose measured phonon we took from memory), and holes, edges of d or f bands and compounds of Pb, Bi or Po weren't tested."}, "notes": ["Spin–orbit coupling is left out. Where an edge is made of the levels of Se, other than s levels, it can change that carrier's mass severalfold, and the other values change with the mass.", "Masses are in electron masses, at the polar phonons' energy from each band edge, and α is the Fröhlich coupling. The model leaves out short-range forces, which can trap a carrier whatever its α.", "Here k is in the reciprocal vectors of the cell that is given.", "The remaining notes are on the crystal's structure and ground state.", "r²SCAN+rVV10 puts Cu's and Ag's filled d levels too high, so such a compound's gap is typically 0.6 to 1.1 eV too narrow, and can close."], "structure": {"cell": {"a": 4.251, "b": 13.63, "c": 10.77}, "sites": [["Ag", "4c", 0, 0.4772, 0.25], ["Sr", "4c", 0, 0.7426, 0.25], ["La", "4a", 0, 0, 0], ["Se", "8f", 0, 0.352, 0.065], ["S", "4c", 0, 0.0852, 0.25]], "relaxed_in": "r²SCAN+rVV10", "starting_structure": "a calculated one from the Open Quantum Materials Database"}, "values": {"electron_frohlich_coupling": 1.95, "electron_polaron_binding_meV": 50, "electron_polaron_mass_m_e": 1.2, "hole_frohlich_coupling": 2.07, "hole_polaron_binding_meV": 53, "hole_polaron_mass_m_e": 1.6, "mean_longitudinal_polar_phonon_meV": 25}, "ground_state": {"method": "r²SCAN+rVV10", "program": "dft", "energy_above_hull_meV_per_atom": 26, "magnetic_order": "none"}, "notes_on_the_results": {"notes": ["ε∞ is 6.36 and ε₀ is 15.1, and 1/ε∞ − 1/ε₀, as a mean over directions, is 0.0904. The longitudinal polar modes that screen most lie between 18 and 32 meV.", "Electrons, at the zone-boundary point k = (0, 1, 0): the conductivity mass is 0.80, and α uses ⟨√m⟩² = 0.82. Summed over the polar modes, α is 1.95, and with a mean phonon of 25 meV the length √(ħ/2mω) is 13.7 Å. The polaron is bound by 49.7 meV, and its mass is 1.2.", "Holes, at Γ: the conductivity mass is 1.0, and α uses ⟨√m⟩² = 0.94. Summed over the polar modes, α is 2.07, and with a mean phonon of 25 meV the length √(ħ/2mω) is 12.8 Å. The polaron is bound by 53.0 meV, and its mass is 1.6.", "Each band within 0.12 eV of an edge is calculated out to 0.4 Å⁻¹ from it, and interpolated smoothly between the calculated directions. The conductivity mass is from the carriers' mean squared speed in those bands, by Boltzmann's weights. Their kT is set to two fifths of the phonons' energy, so that a parabolic band's current would be carried at that energy.", "For the coupling and the range of masses, a band is taken as a parabola in each direction, which understates α and the polaron's mass where it flattens further out. Where it doesn't reach the phonons' energy, the parabola is fitted where it comes nearest to that, and is rough. In the coupling, a split-off band counts by its Boltzmann factor at 300 K, or is left out if it's over 0.04 eV away and flat in some direction. A polaron's mass is the conductivity mass times the factor that Feynman's whole solution gives for the ellipsoid that best fits its band."]}, "run_times": {"this_property": ["r²SCAN+rVV10 finite-difference Γ-point phonons with their ground state (12 atoms, 81 k-points): 95 s on 16 vCPUs (AMD EPYC).", "r²SCAN DFPT permittivity and Born charges with their ground state (12 atoms, 81 k-points, further k-points of its own for the field's response): 35 s on 16 vCPUs (AMD EPYC).", "r²SCAN+rVV10 single point with band energies, 2 runs (12 atoms, 48 k-points, bands at 56 k-points): 10 s each on 16 vCPUs (AMD EPYC).", "Together these used 40 vCPU-minutes."]}}